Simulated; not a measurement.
{"formula": "YPdGa", "space_group": "P-6m2", "property": "electric field gradients and quadrupole couplings", "method": {"name": "r²SCAN", "program": "our DFT code", "known_error": "In our tests on 74 crystals, 83 quadrupole couplings of various elements lay typically 10% from the measured ones, and within 25% four times in five, though small ones can be far off."}, "notes": ["The gradients are for atoms at rest. Vzz is the tensor's principal value of largest size. A coupling is the size of eQVzz/h, for the isotope's tabulated quadrupole moment Q (Stone, IAEA, INDC(NDS)-0833, 2021).", "The gradient at Pd is what is left of large parts that cancel. In our repeats of gradients over 0.3 × 10²¹ V/m² that passed our other checks, our DFT code's and VASP's sizes differed by over a quarter at 3 of 36 sites of Pd and 12 of 55 of Pt."], "caution": "Some of these results are doubtful; see the notes after them.", "structure": {"cell": {"a": 4.408, "c": 3.599}, "sites": [["Y", "1a", 0, 0, 0], ["Pd", "1d", "1/3", "2/3", 0.5], ["Ga", "1f", "2/3", "1/3", 0.5]], "relaxed_in": "r²SCAN", "starting_structure": "a calculated one from the Alexandria database"}, "values": {"sites": {"Y": {"Vzz_1e21_V_per_m2": -3.26, "asymmetry": 0.0}, "Pd": {"Vzz_1e21_V_per_m2": 13.4, "asymmetry": 0.0, "isotope": "105Pd", "quadrupole_coupling_size_MHz": 214, "highest_NQR_line_MHz": 64.2}, "Ga": {"Vzz_1e21_V_per_m2": 11.9, "asymmetry": 0.0, "Vzz_axis": "along c", "isotope": "69Ga", "quadrupole_coupling_size_MHz": 49.0, "highest_NQR_line_MHz": 24.5}}}, "ground_state": {"method": "r²SCAN", "program": "our DFT code", "energy_above_hull_meV_per_atom": 41, "magnetic_order": "none"}, "notes_on_the_results": {"notes": ["By Löwdin's projections, Ga's p orbital along the axis of Vzz holds 0.70 electrons, and the two across it 0.91 each on average. These counts move charge from anions to cations, so they compare only between sites with like neighbours, and to about 0.03 electron. In our tests such counts followed large changes of a gradient, but not always those of about 10%.", "At Y and Pd, a coarser mesh of k-points may change the gradient by up to a quarter, or by 0.04 × 10²¹ V/m² where it is small.", "The remaining notes are on the crystal's structure and ground state.", "The crystal lies 41 meV per atom above another structure of this formula, one from the Materials Project in space group Pnma."]}, "run_times": {"this_property": ["Our DFT code, r²SCAN single point with electric field gradients (3 atoms, 19,375 k-points): 42 s on 16 vCPUs (Intel Xeon).", "Our DFT code, r²SCAN single point with electric field gradients (3 atoms, 8,303 k-points): 24 s on 4 vCPUs (AMD EPYC).", "Our DFT code, r²SCAN single point (3 atoms, 4,275 k-points): 19 s on 4 vCPUs (AMD EPYC).", "Together these used 14 vCPU-minutes."]}}